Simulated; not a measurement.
{"formula": "Na2ZnGe2Se6", "space_group": "I4/mcm", "property": "the gap's shift by zero-point motion and by warming, and its slope", "method": {"name": "the gap with temperature, starting from the crystal as relaxed in r²SCAN+rVV10", "program": "VASP 6.6.1; our DFT code; the learned potential PET-OMAD; the learned potential PET-MAD; the learned potential PET-OMat", "settings": {"functional": "r2SCAN"}, "run_in": "r²SCAN", "in_general": "Second-order perturbation theory (Allen, Heine and Cardona, non-adiabatic) shifts the ground state's band edges by PBEsol's or r²SCAN's harmonic phonons, corrected for long polar waves. Thermal expansion comes from a learned potential, which relaxes the crystal itself, and its effect from the ground state's method. Anharmonicity, spin–orbit coupling and excitons are omitted. PBE's zero-point shifts mostly lie within 25% of measured ones (Miglio and others, 2020), and slopes are usually too gentle. A run that names no functional takes r²SCAN where the tool allows that for the crystal, and otherwise PBEsol. In our tests on 15 crystals, r²SCAN's zero-point shifts were 40% over measured ones at the median. PBEsol's shifts are ABINIT's or Quantum ESPRESSO 7.5's, with our own pseudopotentials. r²SCAN's are VASP's, from displaced supercells. Our scripts join the sums and work out α, the expansion, supercells' force constants and, outside ABINIT, the longest waves."}, "caution": "Some of these results are doubtful; see the notes after them.", "values": {"zero-point_shift_of_the_gap_with_r²SCAN's_phonons_in_meV": null, "shift_of_the_gap_at_300_K_from_the_static_crystal's_with_r²SCAN's_phonons_in_meV": null, "change_of_the_gap_with_temperature_near_300_K_with_r²SCAN's_phonons_in_meV/K": null, "change_of_the_gap_with_temperature_near_300_K_at_a_fixed_lattice_with_r²SCAN's_phonons_in_meV/K": null, "zero-point_shift_of_the_gap_at_a_fixed_lattice_with_r²SCAN's_phonons_in_meV": null, "shift_of_the_gap_at_300_K_at_a_fixed_lattice_with_r²SCAN's_phonons_in_meV": null, "band_gap_at_300_K_with_r²SCAN's_phonons_in_eV": null, "Fröhlich_coupling_α_of_the_more_strongly_coupled_carrier_with_r²SCAN's_phonons": null}, "structure": {"cell": {"a": 7.745, "c": 18.72}, "sites": [["Na", "8f", 0, 0, 0.1163], ["Zn", "4b", 0, 0.5, 0.25], ["Ge", "8g", 0, 0.5, 0.0857], ["Se", "8h", 0.164, 0.664, 0], ["Se", "16l", 0.1691, 0.6691, 0.3379]], "relaxed_in": "r²SCAN+rVV10", "starting_structure": "a measured one from the Crystallography Open Database"}, "notes_on_the_results": {"notes": ["The gap with temperature, by the non-adiabatic theory of Allen, Heine and Cardona in VASP, with r²SCAN's electrons and harmonic phonons in the ground state's own cell: not settled. With harmonic phonons, Na would move by over 0.25 Å along each axis at 300 K, which is too far for this theory. What was calculated follows, but may be far off, and counts as no value. Relaxed again in this calculation, the atoms move by up to 0.02 Å. Between the ground state's band edges this calculation has a gap of 1.65 eV.", "At a fixed lattice, zero-point motion moves the valence edge (at a point near k = (0.22, 0.22, 0)) by +57 meV and the conduction edge (at the zone-boundary point k = (0, 0, 1)) by −53, and so the gap by −109. At 300 K these are +151, −126 and −277 meV.", "For comparison, the long-range field of polar phonons alone would bind a hole by 37 meV (α = 1.8, with ⟨√m⟩² = 0.86 electron masses), and an electron by 26 meV (α = 1.3, with ⟨√m⟩² = 0.44 electron masses). That is Fröhlich's αħω, with ε∞ = 5.8, ε₀ = 9.9 and a mean polar phonon of 21 meV. The Born charges and ε∞ are by perturbation theory in our DFT code, with r²SCAN.", "The phonons' mean energy is 18 meV. The atoms' root mean square displacements along one axis at 0 and 300 K are, in pm: Na 9.3 and 25.5; Zn 5.2 and 13.5; Ge 4.4 and 11.6; Se 4.8 and 13.0.", "The thermal expansion is by the quasi-harmonic approximation to first order, in the learned potential PET-OMAD, on a structure that the potential relaxed and DFT didn't. Put on the ground state's own cell, it changes the volume by +0.60% at 0 K and +3.05% at 300 K, by which temperature it has changed a by +1.32% and c by +0.38%. In r²SCAN+rVV10 that moves the gap by +15 and +77 meV, with a slope of +0.239 meV/K near 300 K. A second learned potential, PET-OMat, gives its own expansion, likewise of a structure that it relaxed, by which the gap in r²SCAN+rVV10 moves by +12 and +51 meV, with a slope of +0.161 meV/K. Such potentials' expansions are typically 10 to 20% off measurement, and they often err on which axis expands more.", "In all, the gap lies −94 meV from the static crystal's at 0 K, and −200 meV at 300 K. Near 300 K it changes by −0.512 meV/K: −0.750 by vibrations and +0.239 by expansion. With r²SCAN+rVV10's static gap of 1.62 eV, that leaves 1.42 eV at 300 K. None of these shifts is settled.", "The phonons were calculated in one supercell, of 88 atoms and with one wave vector for its electrons, and interpolated to a mesh of 10×10×10, with a correction for longer polar waves. Halving that mesh moves the shifts at 0 and 300 K by 27 and 10 meV, and the slope by 0.08 meV/K. The sum's broadening, of 20 meV, makes the polar phonons' part of the slope a tenth or two too steep. The conduction edge's shift was taken 0.07 Å⁻¹ from it, at the nearest point that the sums' meshes hold, which makes it less sure. Na moves so far that anharmonicity, which is left out, probably matters at 300 K."], "on_the_method": {"caveats": ["A second learned potential, PET-OMat, gives its own expansion, likewise of a structure that it relaxed, by which the gap in r²SCAN+rVV10 moves by +12 and +51 meV, with a slope of +0.161 meV/K. Such potentials' expansions are typically 10 to 20% off measurement, and they often err on which axis expands more."]}}, "run_times": {"this_calculation": ["Our DFT code, r²SCAN single point (22 atoms, 32 k-points): 20 s on 4 vCPUs (AMD EPYC).", "Our DFT code, r²SCAN DFPT permittivity and Born charges with their ground state (22 atoms, 32 k-points, further k-points of its own for the field's response): 46 s on 16 vCPUs (AMD EPYC).", "The learned potential PET-OMAD, relaxation, and quasi-harmonic phonons in supercells (22-atom unit cell): 2.7 min on 4 vCPUs (Intel Xeon).", "Our DFT code, r²SCAN+rVV10 single point, 7 runs (22 atoms, 75 k-points): 10 to 21 s each on 16 vCPUs, summing to 1.7 min.", "Our DFT code, r²SCAN+rVV10 single point with band energies, 8 runs (22 atoms): from 8 s to 32 s (both of those: 3×3×3 k-mesh, bands at 17 k-points) on 16 vCPUs, summing to 2.3 min.", "Our DFT code, r²SCAN+rVV10 single point with band energies, 3 runs (22 atoms, 3×3×3 k-mesh): from 12 s (bands at 1 k-point) to 13 s (bands at 3 k-points) on 4 vCPUs (AMD EPYC), summing to 38 s.", "The learned potential PET-MAD, relaxation, and quasi-harmonic phonons in supercells (22-atom unit cell): 3.1 min on 4 vCPUs (Intel Xeon).", "The learned potential PET-OMat, relaxation, and quasi-harmonic phonons in supercells (22-atom unit cell): 2.7 min on 4 vCPUs (Intel Xeon)."]}}